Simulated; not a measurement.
{"formula": "C16H14CoN2O5", "space_group": "P-1", "property": "band gap", "method": {"name": "HSE06, without phonons or spin–orbit coupling", "program": "dft", "known_error": "In our tests on 44 magnetic insulators of 3d metals, HSE06 missed the measured gap, mostly an edge of absorption, by 0.7 eV on average, and was usually too wide."}, "notes": ["HSE06's band edges were sought on its k-mesh, at points where the ground state's bands lie at or near their edges, and where its own levels pointed to a narrower gap. So a place that symmetry doesn't fix is usually taken from those bands, and is only rough.", "Excitations within a partly filled d shell can absorb light far below this gap.", "Coordinates of k are in the reciprocal axes of the conventional cell.", "The remaining notes are on the crystal's structure and ground state.", "r²SCAN+rVV10 can choose the wrong magnetic order, or give one to a crystal that really has none."], "caution": "The crystal's structure or ground state is in some doubt; see the notes after the results.", "structure": {"cell": {"a": 7.391, "b": 10.174, "c": 10.158, "alpha": 97.11, "beta": 106.31, "gamma": 100.75}, "sites": [["N", "2i", 0.0169, 0.3139, 0.1402], ["N", "2i", 0.3935, 0.3935, 0.2798], ["H", "2i", 0.0176, 0.238, 0.801], ["H", "2i", 0.0875, 0.0955, 0.589], ["H", "2i", 0.1762, 0.0991, 0.9536], ["H", "2i", 0.1688, 0.4094, 0.5323], ["H", "2i", 0.2043, 0.8756, 0.5368], ["H", "2i", 0.2257, 0.8381, 0.9655], ["H", "2i", 0.2612, 0.1265, 0.756], ["H", "2i", 0.3098, 0.4292, 0.9316], ["H", "2i", 0.3272, 0.8352, 0.3346], ["H", "2i", 0.3612, 0.0274, 0.5395], ["H", "2i", 0.3434, 0.6521, 0.6401], ["H", "2i", 0.3875, 0.1146, 0.0589], ["H", "2i", 0.3529, 0.2303, 0.5535], ["H", "2i", 0.4453, 0.6823, 0.0147], ["Co", "2i", 0.2172, 0.1979, 0.2123], ["C", "2i", 0.0218, 0.4533, 0.8343], ["C", "2i", 0.028, 0.9535, 0.7146], ["C", "2i", 0.0687, 0.6872, 0.2201], ["C", "2i", 0.0908, 0.4491, 0.1877], ["C", "2i", 0.1709, 0.0467, 0.6677], ["C", "2i", 0.1701, 0.7291, 0.9304], ["C", "2i", 0.2196, 0.5018, 0.9109], ["C", "2i", 0.2606, 0.7279, 0.2944], ["C", "2i", 0.2929, 0.4919, 0.2631], ["C", "2i", 0.2935, 0.6397, 0.9581], ["C", "2i", 0.295, 0.9706, 0.6054], ["C", "2i", 0.3216, 0.4347, 0.5913], ["C", "2i", 0.3781, 0.6312, 0.3181], ["C", "2i", 0.4184, 0.57, 0.6508], ["C", "2i", 0.4236, 0.3342, 0.605], ["C", "2i", 0.451, 0.9318, 0.7161], ["O", "2i", 0.0079, 0.0082, 0.1729], ["O", "2i", 0.0613, 0.1618, 0.3591], ["O", "2i", 0.2843, 0.1652, 0.0262], ["O", "2i", 0.4226, 0.1147, 0.3265], ["O", "2i", 0.4452, 0.9454, 0.8388]], "relaxed_in": "r²SCAN+rVV10", "starting_structure": "a measured one from the Crystallography Open Database"}, "values": {"band_gap_eV": 3.23, "gap_type": "direct", "valence_top_at": "near k = (0, 0.5, −0.25)", "conduction_bottom_at": "near k = (0, 0.5, −0.25)", "least_direct_gap_eV": 3.23}, "ground_state": {"method": "r²SCAN+rVV10", "program": "dft", "energy_above_hull_meV_per_atom": 154, "band_gap_eV": 1.6, "magnetic_order": "antiferromagnetic", "kind_of_order_is_decided_in_this_method": false}, "notes_on_the_results": {"notes": ["The valence bands are as high at the zone-boundary point k = (−0.5, 0.5, 0.5), to within 0.01 eV.", "The remaining notes are on the crystal's structure and ground state.", "Its volume ends 6% smaller than in the measured structure from which it began. The calculation leaves out thermal and zero-point expansion.", "The magnetic order is undecided, since the lowest states are too close to rank with confidence."]}, "run_times": {"this_property": ["HSE06 single point with band energies (76 atoms, 12 k-points, bands at 8 k-points, spin-polarised): 2.9 min on 32 vCPUs (AMD EPYC)."]}}